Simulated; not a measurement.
{"formula": "K2AcPuTe4", "space_group": "P2/m", "property": "band gap", "method": {"name": "HSE06, without phonons or spin–orbit coupling", "program": "dft", "known_error": "We have no test on such magnets, and in our tests on four magnetic dioxides of actinides HSE06 missed the measured gap by 0.3 eV on average."}, "notes": ["Whether the gap is direct is judged in the zone of the magnetic cell, which is twice as large as the crystal's primitive cell and folds its bands.", "Spin–orbit coupling, which is left out, splits a partly filled f shell, and may change this gap markedly.", "The remaining notes are on the crystal's structure and ground state.", "A partly filled 5f shell has several states in r²SCAN, and a calculation can end in one that is up to 0.1 eV per atom above the lowest, with another gap and another ranking of the magnetic orders.", "r²SCAN+rVV10 can choose the wrong magnetic order, or give one to a crystal that really has none."], "caution": "The crystal's structure or ground state is in some doubt; see the notes after the results.", "values": {"band_gap_eV": 2.16, "gap_type": "indirect", "least_direct_gap_eV": 2.24, "band_gap_with_spin_orbit_eV": null}, "structure": {"cell": {"a": 8.123, "b": 4.731, "c": 8.519, "beta": 108.76}, "sites": [["K", "1a", 0, 0, 0], ["K", "1e", 0.5, 0.5, 0], ["Ac", "1f", 0, 0.5, 0.5], ["Pu", "1g", 0.5, 0, 0.5], ["Te", "2m", 0.2537, 0, 0.7248], ["Te", "2n", 0.2735, 0.5, 0.2835]], "relaxed_in": "r²SCAN+rVV10", "starting_structure": "a calculated one from the Alexandria database"}, "ground_state": {"method": "r²SCAN+rVV10", "program": "dft", "energy_above_hull_meV_per_atom": 8, "band_gap_eV": 0.88, "band_gap_with_spin_orbit_eV": 0.77, "magnetic_order": "antiferromagnetic"}, "notes_on_the_results": {"notes": ["HSE06 with spin–orbit coupling isn't set up here for magnets. The change that the coupling makes in r²SCAN+rVV10 would leave a gap of 2.05 eV, but what it does to this partly filled shell there needn't hold in HSE06.", "The remaining notes are on the crystal's structure and ground state.", "The ground state's moments on plutonium are the spins alone, without the orbital moments that spin–orbit coupling brings. The real moments on plutonium, and their order, may be quite different, or they may vanish."]}, "run_times": {"this_property": ["HSE06 single point with band energies, 2 runs (16 atoms, 6 k-points, bands at 3 k-points, spin-polarised): 5.1 to 11 min each on 32 vCPUs (Intel Xeon).", "PBEsol+U single point, 2 runs (16 atoms, 6 k-points, spin-polarised): 31 to 86 s each on 4 vCPUs (Intel Xeon).", "PBEsol+U search for the lowest filling of the orbitals (16 atoms, 6 k-points, spin-polarised, light settings): 7.9 min on 4 vCPUs (Intel Xeon).", "Together these used 9.4 vCPU-hours."]}}